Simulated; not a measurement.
{"material": "amorphous SiO₂/largely crystalline HfO₂ with an oxide layer of Ga, at 10.9×10¹⁴ cations/cm²", "family": "thinner and thicker dipole layers between amorphous silica and largely crystalline hafnia", "design": {"dopant": "Ga", "codopant": null, "share": 50, "cations": 12}, "added_cations_1e14_per_cm2": {"Ga": 10.88}, "method": "Learned potentials made this structure. NEP89 quenched the two films, and PET-MAD relaxed them, and then, with every mass set to 25 u, melted the middle of the stack at 5000 K, held it at 3200 K for 4.5 ps, cooled it to 1400 K in 9 ps and then to 100 K, and relaxed it. r²SCAN at 500 eV (PAW, Γ point, dipole correction) then relaxed it for up to 12 steps, towards 0.12 eV/Å. Atoms tagged 0 stayed where the potentials put them, and those tagged 2 moved as one body. The undoped stacks' and crystalline oxides' values were calculated beforehand in the DFT code, with the same PAW files. A threshold shift is the vacuum step of a blank, which is the same stack with a layer of HfO₂, less this stack's. The blank's layer has as many cations as this one. What HSE06 adds to the blank is taken from a blank with eight. No cell was tested for whether bonds still join the silica to the hafnia.", "check_against_measurements": "At this dose the method failed its check. With La, Al and Y, mean shifts from the blank were 0.37 V off, where predicting no shift gives 0.29, though the three came out in the measured order. From the stack with no layer, which wasn't the check's zero, they were 0.20 V off. The measured values were interpolated or scaled from other doses, and the other elements and quantities are unchecked at this one. No measured shift was compared for Ga.", "limits": "There is no silicon channel, gate metal or fixed charge, and the layer was put at the interface by hand. The potentials have no explicit long-range electrostatics. PET-MAD's energies favour large dipoles more than r²SCAN's do, so it probably exaggerates differences between layers. The slab's free faces can set its gap. The melt's height is fixed by an assumed volume for each oxide, which the added thickness mostly repeats.", "note": "This is one small glass. Its step scatters from glass to glass by 0.6 to 1.2 V, depending on the layer, so only the mean of many is a prediction. A state's shares are as the DFT code divides it among the atoms, and another division would give other shares.", "zero_of_the_shifts": "The blank only adds HfO₂ to HfO₂, which should shift nothing, yet its vacuum step lies 0.41 ± 0.05 V from that of the stack with no layer, for an unknown cause. So the zero of these shifts is unsure by about that much, and those from the blank were mostly more negative than the measured ones.", "threshold_shift_of_all_cells_V": {"mean": 0.132, "standard_error": 0.076, "cells": 128, "mean_from_the_stack_with_no_layer": 0.542}, "r2SCAN": {"vacuum_step_hafnia_less_silica_eV": -1.18, "slab_gap_eV": 4.01, "highest_filled_state_shares": {"O": 0.95, "Si": 0.02, "Hf": 0.02, "Ga": 0.01}, "lowest_empty_state_shares": {"O": 0.59, "Si": 0.05, "Hf": 0.12, "Ga": 0.24}, "threshold_shift_V": -0.493, "largest_force_left_eV_per_angstrom": 0.104, "dopants": {"Ga": {"effective_coordination_number": 4.26, "oxygen_bond_angstrom": 1.883, "share_of_its_oxygens_on_Si": 0.38, "share_of_its_oxygens_on_Hf": 0.67}}, "Si_O_Si_bridges": 38, "oxygens_on_one_Si": 20, "O_O_bonds": 0}, "structure_from_the_learned_potentials": {"cell_angstrom": [10.5, 10.5, 30.0], "elements": "O O O O O Si Si O Si Si Si Si O O O O O O Si O O O Si O Si Si O Si Si O O O O O O Si O O O O Si O O O O Si Si Si O O O Si Si Si O O O O O O O Si O O O Si O O Si Si O O Hf O O O Hf Hf O O O O Hf O O Hf O O Hf O Hf O O O Hf O O O O O Hf Hf O O O O O O O Hf O O O O O O O Hf Hf Hf Hf O O O O O Hf O O Hf Hf O O Hf Hf O O Hf Hf O Hf Hf O O O O Ga O O O O O Ga Ga O Ga Ga Ga O Ga Ga O O O Ga Ga O O O Ga Ga O O O", "tags": "000111011101001011000011101100111010001100010100101011000010011110001111122112112121112111222211122221122222211211121122211122222212112112111221111111111111111111111111111111", "positions_angstrom": [[0.65, 7.372, 8.811], [7.923, 1.244, 9.04], [8.606, 9.774, 6.027], [7.742, 4.307, 15.473], [2.964, 0.149, 11.549], [7.685, 7.005, 10.153], [7.054, 9.508, 6.469], [6.542, 8.009, 10.678], [8.389, 2.753, 9.33], [6.162, 8.247, 12.221], [3.577, 5.791, 7.402], [8.322, 10.031, 13.637], [9.646, 9.429, 8.334], [1.666, 3.479, 5.475], [9.08, 7.759, 10.337], [0.365, 2.667, 7.573], [9.586, 3.611, 13.642], [5.329, 5.005, 10.223], [6.63, 6.561, 7.205], [2.725, 1.775, 7.096], [2.504, 6.864, 6.802], [7.392, 6.573, 8.649], [7.374, 2.826, 16.002], [0.074, 1.11, 11.504], [6.601, 4.501, 11.142], [6.426, 0.661, 8.777], [5.42, 0.334, 10.062], [2.133, 3.556, 11.956], [10.016, 9.482, 6.766], [9.395, 3.806, 5.702], [9.93, 2.673, 9.799], [7.706, 5.671, 11.052], [8.314, 9.806, 15.202], [0.58, 0.2, 6.583], [0.188, 10.442, 17.0], [1.262, 1.297, 7.586], [8.175, 3.65, 8.015], [7.003, 2.709, 5.776], [7.352, 3.213, 10.486], [3.337, 4.507, 11.545], [0.353, 3.848, 6.426], [1.536, 0.612, 9.015], [5.041, 6.431, 7.493], [2.424, 2.703, 13.328], [3.737, 4.37, 6.656], [1.895, 1.821, 14.641], [5.783, 1.675, 6.085], [3.136, 2.977, 6.091], [9.382, 6.213, 13.11], [4.432, 2.27, 5.358], [8.674, 1.9, 16.07], [7.929, 3.869, 6.428], [3.747, 5.494, 10.314], [0.73, 1.731, 10.135], [6.676, 9.743, 8.042], [6.801, 7.912, 6.3], [5.627, 1.62, 7.719], [6.175, 0.134, 5.643], [2.244, 0.898, 18.575], [0.434, 5.36, 7.043], [0.163, 8.031, 6.35], [10.254, 8.488, 9.521], [0.658, 9.215, 10.6], [5.184, 1.24, 12.463], [4.718, 9.063, 12.145], [0.928, 6.899, 7.256], [2.892, 5.455, 8.833], [7.207, 5.324, 6.318], [4.588, 0.152, 11.478], [10.42, 4.954, 13.325], [1.959, 2.634, 10.624], [2.746, 0.659, 15.389], [6.668, 5.74, 14.621], [1.58, 0.136, 22.629], [10.324, 8.241, 24.639], [6.89, 1.319, 21.027], [10.298, 7.912, 19.378], [3.327, 1.553, 23.113], [2.223, 5.526, 16.783], [6.843, 6.43, 21.04], [6.828, 0.183, 24.584], [9.702, 9.369, 13.02], [10.325, 6.801, 23.116], [5.16, 3.686, 19.775], [10.28, 4.254, 20.717], [8.526, 5.401, 20.474], [5.076, 7.916, 22.826], [3.698, 3.127, 17.54], [1.22, 10.034, 12.239], [6.605, 5.715, 18.554], [5.076, 9.389, 24.214], [8.587, 5.387, 22.63], [3.326, 0.184, 24.586], [8.573, 7.913, 22.828], [2.036, 6.924, 15.451], [8.552, 1.228, 19.024], [0.991, 5.606, 14.35], [6.822, 8.242, 24.642], [5.076, 2.667, 22.822], [6.828, 5.432, 24.585], [5.076, 4.139, 24.213], [1.456, 0.207, 20.427], [8.933, 8.419, 17.853], [10.329, 5.432, 24.589], [3.326, 5.434, 24.587], [3.327, 8.243, 24.64], [8.587, 0.136, 22.63], [1.579, 5.386, 22.63], [10.328, 0.181, 24.587], [1.507, 5.234, 20.554], [0.011, 2.892, 18.188], [8.577, 2.664, 22.827], [3.315, 6.38, 20.958], [9.18, 6.181, 18.762], [10.226, 6.748, 21.032], [1.576, 7.914, 22.829], [2.562, 8.546, 16.949], [5.189, 4.535, 17.483], [3.325, 6.804, 23.115], [6.824, 6.803, 23.116], [1.577, 9.389, 24.215], [6.652, 3.032, 17.494], [1.623, 8.897, 19.564], [2.291, 3.7, 19.582], [5.081, 0.14, 22.629], [10.328, 2.992, 24.637], [8.577, 9.388, 24.215], [6.825, 2.993, 24.638], [1.579, 2.664, 22.826], [1.579, 4.138, 24.214], [1.794, 3.74, 17.452], [3.329, 2.992, 24.639], [1.335, 6.494, 19.012], [3.05, 7.66, 18.738], [6.826, 1.554, 23.114], [4.168, 5.988, 18.574], [9.986, 9.62, 20.394], [8.58, 4.138, 24.214], [5.347, 10.246, 20.522], [3.264, 1.189, 20.937], [5.148, 5.598, 20.364], [10.328, 1.551, 23.113], [5.078, 5.389, 22.628], [0.014, 1.528, 20.96], [0.191, 7.968, 15.383], [7.104, 9.329, 12.906], [6.71, 2.327, 19.344], [1.59, 8.195, 13.023], [3.582, 7.07, 14.293], [0.804, 4.481, 12.031], [1.347, 2.828, 15.76], [0.67, 0.946, 13.924], [9.662, 2.734, 19.855], [9.827, 1.952, 13.092], [7.442, 7.003, 15.886], [6.407, 2.234, 13.268], [3.678, 2.243, 19.311], [7.833, 6.803, 17.63], [6.388, 4.037, 12.708], [2.107, 10.416, 16.96], [9.555, 9.113, 16.285], [7.021, 9.301, 20.328], [8.183, 1.126, 13.155], [5.141, 5.22, 15.689], [3.359, 7.55, 12.595], [10.3, 7.69, 13.583], [3.533, 6.973, 10.913], [6.246, 2.193, 15.037], [5.228, 1.139, 19.054], [8.37, 10.495, 20.613], [9.648, 1.413, 17.46], [7.961, 3.58, 19.975], [4.307, 8.787, 19.704], [6.033, 6.898, 13.041]]}, "structure_after_r2SCAN": {"cell_angstrom": [10.5, 10.5, 30.0], "elements": "O O O O O Si Si O Si Si Si Si O O O O O O Si O O O Si O Si Si O Si Si O O O O O O Si O O O O Si O O O O Si Si Si O O O Si Si Si O O O O O O O Si O O O Si O O Si Si O O Hf O O O Hf Hf O O O O Hf O O Hf O O Hf O Hf O O O Hf O O O O O Hf Hf O O O O O O O Hf O O O O O O O Hf Hf Hf Hf O O O O O Hf O O Hf Hf O O Hf Hf O O Hf Hf O Hf Hf O O O O Ga O O O O O Ga Ga O Ga Ga Ga O Ga Ga O O O Ga Ga O O O Ga Ga O O O", "tags": "000111011101001011000011101100111010001100010100101011000010011110001111122112112121112111222211122221122222211211121122211122222212112112111221111111111111111111111111111111", "positions_angstrom": [[0.65, 7.372, 8.811], [7.923, 1.244, 9.04], [8.606, 9.774, 6.027], [8.06, 4.336, 15.303], [3.026, 0.209, 11.567], [7.709, 7.029, 10.145], [7.054, 9.508, 6.469], [6.589, 8.058, 10.672], [8.394, 2.75, 9.324], [6.244, 8.315, 12.221], [3.577, 5.791, 7.402], [8.422, 10.074, 13.619], [9.646, 9.429, 8.334], [1.666, 3.479, 5.475], [9.106, 7.776, 10.34], [0.365, 2.667, 7.573], [9.853, 3.607, 13.619], [5.397, 5.05, 10.18], [6.63, 6.561, 7.205], [2.725, 1.775, 7.096], [2.504, 6.864, 6.802], [7.392, 6.573, 8.649], [7.648, 2.915, 15.936], [0.142, 1.1, 11.505], [6.645, 4.528, 11.121], [6.426, 0.661, 8.777], [5.451, 0.365, 10.077], [2.177, 3.632, 11.894], [10.016, 9.482, 6.766], [9.395, 3.806, 5.702], [9.927, 2.662, 9.806], [7.754, 5.701, 11.053], [8.437, 9.901, 15.193], [0.58, 0.2, 6.583], [0.466, 10.597, 16.951], [1.262, 1.297, 7.586], [8.175, 3.65, 8.015], [7.003, 2.709, 5.776], [7.366, 3.231, 10.467], [3.444, 4.491, 11.488], [0.353, 3.848, 6.426], [1.536, 0.612, 9.015], [5.041, 6.431, 7.493], [2.472, 2.761, 13.244], [3.737, 4.37, 6.656], [2.06, 1.844, 14.563], [5.783, 1.675, 6.085], [3.136, 2.977, 6.091], [9.393, 6.217, 13.228], [4.432, 2.27, 5.358], [8.936, 1.965, 16.013], [7.929, 3.869, 6.428], [3.808, 5.512, 10.28], [0.742, 1.74, 10.128], [6.676, 9.743, 8.042], [6.801, 7.912, 6.3], [5.627, 1.62, 7.719], [6.175, 0.134, 5.643], [2.56, 1.104, 18.459], [0.434, 5.36, 7.043], [0.163, 8.031, 6.35], [10.276, 8.502, 9.522], [0.707, 9.232, 10.574], [5.274, 1.268, 12.499], [4.783, 9.103, 12.149], [0.928, 6.899, 7.256], [2.892, 5.455, 8.833], [7.207, 5.324, 6.318], [4.648, 0.198, 11.508], [10.546, 5.021, 13.342], [1.929, 2.716, 10.574], [2.985, 0.707, 15.258], [7.144, 5.884, 14.511], [1.972, 0.372, 22.546], [10.716, 8.478, 24.556], [7.261, 1.567, 20.954], [10.675, 8.142, 19.293], [3.719, 1.789, 23.029], [2.5, 5.567, 16.68], [7.237, 6.64, 20.95], [7.22, 0.419, 24.5], [9.791, 9.357, 13.032], [10.717, 7.037, 23.032], [5.525, 3.917, 19.703], [10.674, 4.478, 20.634], [8.933, 5.633, 20.416], [5.468, 8.152, 22.742], [4.083, 3.29, 17.447], [1.291, 10.016, 12.224], [6.93, 5.952, 18.446], [5.468, 9.625, 24.131], [8.979, 5.624, 22.546], [3.718, 0.42, 24.502], [8.965, 8.15, 22.744], [2.218, 7.05, 15.471], [8.894, 1.45, 18.97], [1.056, 5.781, 14.359], [7.214, 8.478, 24.559], [5.468, 2.903, 22.739], [7.22, 5.668, 24.501], [5.468, 4.375, 24.129], [1.829, 0.438, 20.345], [9.199, 8.647, 17.848], [10.721, 5.669, 24.506], [3.718, 5.67, 24.504], [3.719, 8.48, 24.556], [8.979, 0.372, 22.546], [1.971, 5.622, 22.547], [10.72, 0.418, 24.504], [1.897, 5.454, 20.456], [0.331, 3.078, 18.119], [8.969, 2.901, 22.744], [3.7, 6.618, 20.855], [9.563, 6.391, 18.689], [10.607, 6.992, 20.944], [1.968, 8.15, 22.745], [2.819, 8.682, 16.913], [5.526, 4.76, 17.374], [3.717, 7.04, 23.031], [7.216, 7.039, 23.032], [1.969, 9.625, 24.131], [7.006, 3.257, 17.433], [2.019, 9.099, 19.58], [2.66, 3.906, 19.492], [5.473, 0.376, 22.546], [10.72, 3.228, 24.553], [8.969, 9.624, 24.131], [7.217, 3.229, 24.555], [1.971, 2.9, 22.742], [1.971, 4.374, 24.131], [2.145, 3.793, 17.372], [3.721, 3.228, 24.556], [1.703, 6.722, 18.923], [3.428, 7.883, 18.712], [7.218, 1.791, 23.03], [4.5, 6.196, 18.465], [10.366, 9.867, 20.276], [8.972, 4.374, 24.13], [5.728, 10.475, 20.453], [3.645, 1.424, 20.841], [5.539, 5.837, 20.25], [10.72, 1.787, 23.029], [5.47, 5.625, 22.545], [0.385, 1.755, 20.888], [0.396, 8.134, 15.409], [7.179, 9.413, 12.89], [7.08, 2.564, 19.276], [1.673, 8.188, 12.975], [3.707, 7.149, 14.27], [0.944, 4.687, 12.016], [1.591, 2.84, 15.725], [0.817, 0.935, 13.921], [10.01, 2.955, 19.797], [9.962, 1.935, 13.109], [7.974, 7.1, 15.789], [6.505, 2.288, 13.276], [4.082, 2.469, 19.233], [8.199, 7.006, 17.577], [6.474, 4.071, 12.686], [2.383, 10.556, 16.884], [9.759, 9.321, 16.25], [7.398, 9.526, 20.326], [8.303, 1.165, 13.128], [5.588, 5.473, 15.607], [3.448, 7.567, 12.568], [10.411, 7.686, 13.674], [3.598, 6.985, 10.89], [6.464, 2.259, 15.052], [5.614, 1.353, 18.976], [8.748, 10.725, 20.545], [9.968, 1.602, 17.403], [8.33, 3.828, 19.904], [4.72, 9.008, 19.627], [6.175, 6.975, 13.05]]}, "run_times": ["melt and quench of 2 cells with the learned potential PET-MAD, 64 runs (174 atoms): 2,351 to 6,699 s each on 4 vCPUs (AMD EPYC, Intel Xeon).", "r²SCAN relaxation, 128 runs (174 atoms): 99 to 1,350 s each on 16 vCPUs (AMD EPYC, Intel Xeon).", "HSE06 single point, 4 runs (174 atoms): 418 to 975 s each on 16 vCPUs (AMD EPYC, Intel Xeon)."]}